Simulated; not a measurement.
{"material": "amorphous Al₄₅Y₂₄Si₁₉Hf₁₂ oxide", "nominal_atomic_percent": {"Al": 16.95, "Hf": 4.52, "O": 62.34, "Si": 7.16, "Y": 9.04}, "how_its_cells_were_made": "The learned potential PET-MAD-S 1.6 cooled 6 melts of about 100 atoms (starting temperature 3500 to 3900 K) at 76 to 86 K/ps, with its pressure corrected to DFT's, to 45% of their starting temperature, and then to 300 K in a few ps. VASP, in r²SCAN+rVV10 without spin, then relaxed each glass's atoms and volume at 0 K. Springs kept the hot anions from pairing. So fast a quench leaves more disorder than a real glass has, and the composition may really crystallise or unmix.", "cell": "Number 5 of 6. One cell's values scatter about the glass's.", "atoms_in_the_cell": {"Al": 17, "Hf": 5, "O": 63, "Si": 7, "Y": 9}, "structure": {"method": "A learned potential's quench, last relaxed in r²SCAN+rVV10 by our DFT code.", "cubic_cell_side_angstrom": 10.681, "positions_angstrom": {"Al": [[9.06, 9.05, 6.83], [3.31, 8.64, 5.04], [6.38, 9.1, 6.07], [0.46, 8.11, 5.2], [10.47, 3.09, 2.45], [8.44, 8.96, 3.72], [6.1, 5.0, 1.8], [9.24, 5.91, 3.39], [5.71, 7.94, 3.35], [7.96, 1.21, 7.25], [1.3, 1.55, 3.93], [0.27, 5.15, 0.64], [2.84, 5.6, 6.08], [8.14, 3.6, 0.92], [3.29, 5.96, 1.04], [9.32, 0.74, 1.89], [1.84, 10.25, 10.46]], "Hf": [[2.81, 4.5, 9.09], [4.88, 3.23, 6.87], [10.24, 2.25, 9.55], [2.3, 8.5, 2.16], [1.34, 5.18, 3.88]], "O": [[0.42, 1.66, 5.5], [5.36, 10.67, 5.43], [9.44, 9.39, 8.68], [6.3, 3.73, 3.42], [5.14, 1.06, 2.49], [10.55, 5.08, 2.38], [2.24, 9.4, 8.94], [0.33, 8.77, 6.91], [8.35, 1.9, 5.51], [1.26, 4.79, 6.16], [8.09, 5.47, 4.69], [3.32, 1.67, 6.83], [7.72, 10.27, 6.56], [6.52, 5.23, 8.65], [6.32, 6.28, 0.41], [8.09, 5.16, 1.89], [3.22, 4.87, 4.55], [2.06, 6.4, 8.45], [10.02, 6.06, 7.75], [8.72, 2.41, 2.09], [6.39, 3.55, 0.78], [10.58, 3.4, 0.63], [10.63, 6.49, 4.56], [8.44, 3.08, 9.93], [7.7, 7.84, 6.89], [1.95, 5.11, 0.21], [2.91, 1.01, 4.17], [4.2, 5.54, 10.05], [6.02, 4.77, 5.89], [4.83, 8.18, 6.13], [4.34, 4.92, 1.92], [3.83, 4.99, 7.33], [2.42, 7.28, 5.82], [3.63, 7.69, 0.83], [6.44, 8.44, 1.89], [1.19, 0.99, 9.63], [4.23, 3.07, 8.85], [2.97, 10.05, 6.1], [5.32, 7.66, 9.09], [7.51, 0.6, 8.96], [10.06, 6.44, 10.58], [3.15, 10.33, 1.07], [8.3, 10.52, 2.93], [9.37, 0.45, 0.11], [0.96, 8.99, 0.65], [7.6, 9.1, 10.44], [8.99, 7.57, 2.8], [0.19, 1.2, 2.6], [1.57, 3.22, 3.19], [9.74, 1.38, 7.82], [3.36, 2.31, 1.1], [2.08, 6.49, 2.46], [9.61, 3.81, 6.69], [5.19, 0.57, 10.6], [10.0, 3.57, 4.16], [6.86, 8.69, 4.42], [1.59, 8.88, 4.04], [5.97, 6.19, 3.42], [4.06, 8.52, 3.45], [9.56, 8.98, 5.05], [6.58, 2.39, 7.45], [0.75, 3.81, 8.58], [4.85, 2.28, 5.06]], "Si": [[0.13, 4.73, 7.33], [5.64, 6.14, 9.62], [9.77, 2.67, 5.48], [8.47, 10.22, 9.7], [3.89, 0.79, 5.53], [4.2, 0.98, 1.16], [6.55, 5.0, 4.4]], "Y": [[1.34, 0.3, 7.38], [6.69, 1.29, 4.0], [3.51, 7.97, 7.87], [3.94, 3.13, 3.1], [5.36, 9.02, 0.23], [6.18, 2.35, 9.68], [7.86, 5.72, 7.01], [0.4, 7.72, 9.07], [8.22, 7.29, 0.84]]}}, "density": {"method": "The volume that VASP's r²SCAN+rVV10 gave after the learned potential's quench.", "known_error": "It was 4% from the measured density (root mean square) in 45 oxide glasses and dense films.", "g_per_cm3": 4.57}, "thermal_conductivity": {"method": "Calculated by the harmonic theory of Allen and Feldman, in r²SCAN+rVV10 without spin, by our plane-wave PAW DFT code. That relaxed the cell's atoms again at its volume, to 0.003 eV/Å, and found its force constants by perturbation theory, at 500 eV and Γ. They were interpolated to 4×4×4 wavevectors, with the long-ranged forces of the Born charges. A mode's diffusivity sums its couplings to the others by the heat flux, and we gave that sum's delta function a Gaussian's standard deviation of 1.3 meV, which is four spacings of the lower half of the modes. The modes have Bose–Einstein statistics, and the structure is frozen at every temperature. Anharmonicity, the long free paths of sound waves, any electrons' heat and a film's interfaces are left out.", "known_error": "It usually reads low, and it failed its check on films. For about 55 bulk oxide glasses at room temperature, it gave a median 0.8 of the measured value, and 0.65 to 1.1 for eight in ten. About a quarter of those were measured as diffusivities, which we multiplied by our own heat capacities. For 19 oxide and nitride films the median was 0.8 too, but that range was 0.5 to 1.6, and it predicted the changes between one laboratory's films no better than assuming none. In–Zn and In–Ga–Zn oxides read 0.45 to 0.75, and no oxide of Hf or Zr could be checked. Other temperatures are nearly unchecked, and the cold values can be much lower still, as Si₃N₄'s was at 100 K.", "at_300_k_w_per_m_k": 0.874, "along_x_y_and_z_at_300_k_w_per_m_k": [0.906, 0.817, 0.901], "by_temperature_w_per_m_k": {"100 K": 0.393, "150 K": 0.571, "200 K": 0.704, "250 K": 0.802, "300 K": 0.874, "400 K": 0.968, "500 K": 1.02, "600 K": 1.06}}, "dielectric_response": {"method": "Perturbation theory in r²SCAN+rVV10 by our DFT code, on a shifted 2×2×2 mesh, with the ions' part from the harmonic modes at Γ. One soft mode can dominate that part in a cell.", "known_error": "These weren't themselves checked against measurements. In 356 oxide cells both constants were a median 2% above those of a method in VASP, whose static constant erred by about 25% against measured oxides. That one was 1.6 to 1.8 times too high for five of nine films with much La or Zr, and only 0.4 to 0.6 of the four highest measured constants, those of Nb₂O₅, SrTa₂O₆, LaLuO₃ and a bismuth borate.", "electronic_dielectric_constant": 3.21, "static_dielectric_constant": 11.5, "mean_born_charges_e": {"Al": 2.83, "Hf": 4.64, "O": -2.02, "Si": 3.25, "Y": 3.69}}, "run_times": ["r²SCAN+rVV10 relaxation, perturbation theory with a field and Allen–Feldman sums in our DFT code (101 atoms): 472 s on 16 vCPUs (AMD EPYC)."]}